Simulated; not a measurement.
{"formula": "RbKV2O6", "space_group": "C2/c", "property": "band gap", "method": {"name": "HSE06, without phonons or spin–orbit coupling, but for the values that name the coupling", "program": "dft"}, "notes": ["HSE06's band edges were sought on its k-mesh, at points where the ground state's bands lie at or near their edges, and where its own levels pointed to a narrower gap. So a place that symmetry doesn't fix is usually taken from those bands, and is only rough.", "Coordinates of k are in the reciprocal axes of the conventional cell."], "values": {"band_gap_eV": 4.65, "gap_type": "indirect", "valence_top_at": "zone-boundary point k = (0, 1, 0)", "conduction_bottom_at": "Γ", "least_direct_gap_eV": 4.75, "least_direct_gap_at": "near k = (0.7, 0, 0)", "band_gap_with_spin_orbit_eV": 4.65}, "structure": {"cell": {"a": 10.943, "b": 11.813, "c": 5.501, "beta": 93.19}, "sites": [["Rb", "4e", 0, 0.1073, 0.25], ["K", "4e", 0, 0.692, 0.25], ["V", "8f", 0.2132, 0.4204, 0.2747], ["O", "8f", 0.1374, 0.3063, 0.1937], ["O", "8f", 0.1385, 0.1034, 0.726], ["O", "8f", 0.1705, 0.4644, 0.5719]], "relaxed_in": "r²SCAN", "starting_structure": "a calculated one from the Alexandria database"}, "ground_state": {"method": "r²SCAN", "program": "dft", "energy_above_hull_meV_per_atom": 17, "band_gap_eV": 3.41, "magnetic_order": "none"}, "notes_on_the_results": {"notes": ["Spin–orbit coupling doesn't change the gap in r²SCAN on this structure, and so is taken not to change HSE06's."], "on_the_method": {"known_error": "In our tests on 35 oxides of early transition metals to which it gave over 4 eV, HSE06's gap was always wider than the measured one, mostly an edge of absorption, by 1.0 eV on average."}}, "run_times": {"this_property": ["HSE06 single point with band energies (20 atoms, 16 k-points, bands at 1 k-point): 9 s on 16 vCPUs (AMD EPYC).", "r²SCAN+SOC single point with band energies (20 atoms, 30 k-points, with a search for the band edges over many further k-points): 37 s on 16 vCPUs (Intel Xeon).", "Together these used 12 vCPU-minutes.", "Of these, the runs added for a study of the band edges with spin–orbit coupling (methods run: r²SCAN+SOC) used 9.9 vCPU-minutes.", "A calculation may also rest on runs that weren't added for it."]}}